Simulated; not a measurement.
{"formula": "LaScSn", "space_group": "P4/nmm", "property": "Bader charges", "method": {"name": "r²SCAN, with Bader's analysis of the density", "program": "our DFT code", "known_error": "In our tests on over 100 crystals, our DFT code's and VASP's mean charges of an element differed by 0.01 e in the median, and by about 0.3 e at most, in perchlorates, where our DFT code's match a calculation with all the electrons."}, "notes": ["A Bader charge is not an oxidation state: in a salt it's usually smaller, and in an alloy it also counts how the atoms share the space.", "Our own script averages the atoms' charges, and gives any maximum of the density on a bond between two like atoms of a non-metal or metalloid to those atoms.", "Electrons between the atoms, as in an electride, count as an atom's unless the density has a maximum there.", "The values leave out spin–orbit coupling.", "The remaining notes are on the crystal's structure and ground state.", "r²SCAN can give a metal moments that are too large, or that the real one lacks, and can choose the wrong order."], "structure": {"origin_choice": 2, "cell": {"a": 4.603, "c": 8.402}, "sites": [["La", "2c", 0.25, 0.25, 0.3529], ["Sc", "2a", 0.75, 0.25, 0], ["Sn", "2c", 0.25, 0.25, 0.7612]], "relaxed_in": "r²SCAN", "starting_structure": "a calculated one from the Open Quantum Materials Database"}, "values": {"mean_charges_e": {"La": 1.23, "Sc": 1.16, "Sn": -2.39}, "mean_basin_volumes_Å3": {"La": 28.2, "Sc": 15.8, "Sn": 45.0}}, "ground_state": {"method": "r²SCAN", "program": "our DFT code", "energy_above_hull_meV_per_atom": 0, "magnetic_order": "ferromagnetic"}, "run_times": {"this_property": ["Our DFT code, r²SCAN single point with Bader charges (6 atoms, 512 k-points, spin-polarised): 61 s on 4 vCPUs (AMD EPYC)."]}}